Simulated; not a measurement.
{"formula": "Ca2YS3", "space_group": "Immm", "property": "optical response and colour of a metal", "method": {"name": "r²SCAN", "program": "dft", "known_error": "In our tests on 21 metals, its reflectance near 633 nm missed the measured one by 4 percentage points in the median, but by 19 to 28 in copper, TiN and AuAl₂, and in an earlier test by 38 in VN."}, "notes": ["The spectrum is that of independent particles, without local fields or spin–orbit coupling. The free electrons' damping isn't calculated, but taken as 0.1 eV. The transitions between bands are smeared by 0.1 eV, and their lifetimes, which would smooth peaks and dips, are left out.", "A reflectance is a flat surface's at normal incidence, and the colour is that of its mirror reflection in daylight. They and ε are means over polarisations. The film is free-standing and has that mean ε, and the sunlight is AM1.5G. The sphere is far smaller than the wavelength, and a value for a range is a mean over photon energy. The dip is the lowest clear local minimum from 390 to 750 nm, and its place is only rough.", "The lowest plasmon is taken as the first energy at which ε₁ rises through zero with an ε₂ under 2, or under 5 if that zero is sharp. The strongest peak of energy loss can lie far higher."], "caution": "The crystal's structure or ground state is in some doubt; see the notes after the results.", "values": {"unscreened_plasma_energy_of_free_electrons_eV": 3.98, "least_unscreened_plasma_energy_over_polarisations_eV": 3.65, "polarisation_of_plasmon_and_onset": "along a", "lowest_plasmon_eV": 1.91, "interband_onset_eV": null, "width_of_clear_window_above_plasmon_eV": 1.89, "reflectance_percent": {"450 nm": 9, "550 nm": 3, "633 nm": 6, "650 nm": 12}, "permittivity_at_633_nm": {"ε1": 0.59, "ε2": 0.68}, "dip_in_reflectance": {"wavelength_nm": 590, "reflectance_percent": 2}, "interband_ε2": {"0.5 eV": 0.53, "0.75 eV": 0.16, "1 eV": 2.2, "1.25 eV": 1.3, "1.5 eV": 0.9, "2 eV": 0.45, "3 eV": 0.31, "5 eV": 4.2}, "colour_CIELAB": {"L*": 24, "a*": 14, "b*": -19, "C*": 23}, "sunlight_absorbed_by_an_opaque_piece_percent": 56, "daylight_through_a_10_nm_film_percent": 94, "width_of_hyperbolic_range_eV": 0.0, "absorption_of_a_small_sphere_in_water_um2_per_um3": {"400 to 700 nm": 4.5, "700 to 1350 nm": 38}, "mean_interband_ε2_from_800_to_2500_nm": 1.0}, "structure": {"cell": {"a": 3.959, "b": 5.614, "c": 11.961}, "sites": [["Ca", "4i", 0, 0, 0.332], ["Y", "2a", 0, 0, 0], ["S", "2d", 0.5, 0, 0.5], ["S", "4j", 0.5, 0, 0.163]], "relaxed_in": "r²SCAN", "starting_structure": "a calculated one from the Alexandria database"}, "ground_state": {"method": "r²SCAN", "program": "dft", "energy_above_hull_meV_per_atom": 21, "magnetic_order": "none"}, "notes_on_the_results": {"notes": ["The free electrons' plasma energy is 3.98 eV (4.2 along a, 4.0 along b and 3.6 along c). The plasmon is given for light polarised along a, where the crystal conducts best. With the transitions between bands, the lowest plasmon lies at 1.91 eV, where that polarisation's ε₁ rises through zero and ε₂, with the free electrons' part, is 0.42. By axis, the lowest plasmons are: 1.91 eV along a, 1.82 eV along b and 1.82 eV along c.", "Up to 8 eV, the mean ε₂ of the transitions between bands has a local peak of 2.5 at 1.1 eV. For light polarised along a, the ε₂ of the transitions between bands is already over 1 at 0.3 eV, the lowest energy that is looked at, so no onset is given. But it falls under 1 higher up. Counting only energies below 5 eV, it stays there longest from 0.40 eV, and that stretch ends at 3.79 eV. It stays under 1 from the plasmon up to 3.79 eV, which is a clear window of 1.89 eV.", "At 633 nm, depending on the polarisation, it reflects 9% along a, 1% along b and 8% along c, a contrast of 8 points.", "Between 0.5 and 5 eV, a small sphere of it in water absorbs with its most prominent peak at 1.47 eV, where its cross-section for each volume is 134 μm² per μm³ and ε is −3.6 + 0.63i for the polarisation that absorbs most. The sphere's plasmon needs ε₁ near −3.5 and a small ε₂.", "From 1.82 eV to 1.90 eV, ε₁ is negative for one polarisation and positive for another. But to count as hyperbolic it has to be larger in size than ε₂ in both, and no such range is 0.05 eV wide. Within that stretch it comes nearest at 1.86 eV, where ε is −0.28 + 0.44i along a, 0.22 + 0.42i along b and 0.22 + 1.5i along c.", "The remaining notes are on the crystal's structure and ground state.", "Another structure of this formula, one from OQMD in space group P-3m1, lies 9 meV per atom below the crystal."]}, "run_times": {"this_property": ["r²SCAN single point with independent-particle optics (6 atoms, 480 k-points, 240-point k-mesh for the optics, 80 bands, k·p interpolation between the k-points): 44 s on 4 vCPUs (AMD EPYC)."]}}